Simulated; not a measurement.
{"formula": "LuAuSi", "space_group": "P-6m2", "property": "plasma frequency and Fermi velocity", "method": {"name": "r²SCAN", "program": "The DFT code and BoltzTraP2 26.3.1", "known_error": "In our tests on 28 metals, its plasma frequencies missed the measured ones by 13% in the median and were mostly too high, most of all in the magnets Fe and FeSn, at 1.7 and 2.6 times the measured."}, "notes": ["BoltzTraP2 interpolated the bands from 364 irreducible k-points. The sums over the Fermi surface are at 300 K, without spin–orbit coupling. The plasma frequency is Drude's, unscreened. All electrons are taken to have one mean free path λ, which isn't calculated. Correlations that make electrons heavier are left out."], "values": {"plasma_frequency_eV": 2.08, "rms_fermi_velocity_1e5_m_per_s": 4.94, "resistivity_times_mean_free_path_1e-16_ohm_m2": 71.8, "lowest_plasma_frequency_eV": 1.65, "highest_plasma_frequency_eV": 2.26, "resistivity_times_mean_free_path_along_best_axis_1e-16_ohm_m2": 68.4, "resistivity_times_mean_free_path_along_worst_axis_1e-16_ohm_m2": 79.5}, "structure": {"cell": {"a": 4.282, "c": 7.175}, "sites": [["Lu", "1a", 0, 0, 0], ["Lu", "1b", 0, 0, 0.5], ["Au", "2h", "1/3", "2/3", 0.2181], ["Si", "2i", "2/3", "1/3", 0.2882]], "relaxed_in": "r²SCAN", "starting_structure": "a measured one from the Crystallography Open Database"}, "ground_state": {"method": "r²SCAN", "program": "dft", "energy_above_hull_meV_per_atom": 0, "magnetic_order": "none"}, "notes_on_the_results": {"notes": ["The plasma frequency is 2.26 eV in the ab plane and 1.65 along c, with a root mean square of 2.08. On their own k-mesh, these sums have 0.13 states per eV and atom at the Fermi level.", "The resistivity times λ is 68.4 × 10⁻¹⁶ Ω m² in the ab plane and 79.5 along c, with a harmonic mean of 71.8."]}, "run_times": {"this_property": ["r²SCAN single point with band energies, 2 runs (6 atoms, 486 k-points): 16 s (bands at 64 k-points) and 30 s (bands at 135 k-points) on 4 vCPUs (AMD EPYC).", "r²SCAN single point with band energies, 3 runs (6 atoms, 486 k-points): from 11 s (bands at 364 k-points) to 17 s (bands at 320 k-points) on 16 vCPUs (AMD EPYC), summing to 41 s.", "BoltzTraP2, band interpolation and Boltzmann transport, 3 runs (6 atoms, 4 bands): from 5 s (64 irreducible k-points) to 6 s (364 irreducible k-points) on 4 vCPUs (AMD EPYC), summing to 17 s.", "Together these used 15 vCPU-minutes."]}}